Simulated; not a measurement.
{"formula": "NaTlPdF6", "space_group": "P4_2nm", "property": "band gap", "method": {"name": "HSE06, without phonons or spin–orbit coupling", "program": "dft", "known_error": "In our one test on a magnet of a 4d or 5d metal HSE06's gap was about 2 eV wider than the measured one, and in 44 magnetic insulators of 3d metals it missed by 0.7 eV on average."}, "notes": ["Whether the gap is direct is judged in the zone of the magnetic cell, which is twice as large as the crystal's primitive cell and folds its bands.", "Excitations within a partly filled d shell can absorb light far below this gap.", "Spin–orbit coupling, which is left out, may change this gap.", "The remaining notes are on the crystal's structure and ground state.", "r²SCAN can choose the wrong magnetic order, or give one to a crystal that really has none."], "structure": {"cell": {"a": 5.066, "c": 10.329}, "sites": [["Na", "2a", 0, 0, 0], ["Tl", "2a", 0, 0, 0.3332], ["Pd", "2a", 0, 0, 0.6669], ["F", "4c", 0.1877, 0.1877, 0.5004], ["F", "4c", 0.1964, 0.1964, 0.8279], ["F", "4c", 0.198, 0.198, 0.1727]], "relaxed_in": "r²SCAN", "starting_structure": "a calculated one from the Alexandria database"}, "values": {"band_gap_eV": 3.27, "gap_type": "direct", "least_direct_gap_eV": 3.27, "band_gap_with_spin_orbit_eV": null}, "ground_state": {"method": "r²SCAN", "program": "dft", "energy_above_hull_meV_per_atom": 19, "band_gap_eV": 1.85, "band_gap_with_spin_orbit_eV": 1.79, "magnetic_order": "antiferromagnetic"}, "notes_on_the_results": {"notes": ["HSE06 with spin–orbit coupling isn't set up here for magnets. The change that the coupling makes in r²SCAN would leave a gap of 3.22 eV, but what it does to this partly filled shell there needn't hold in HSE06."]}, "run_times": {"this_property": ["HSE06 single point with band energies (36 atoms, 12 k-points, bands at 5 k-points, spin-polarised): 3.3 min on 16 vCPUs (Intel Xeon)."]}}